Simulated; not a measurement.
{"formula": "CoNi7", "space_group": "P-6m2", "property": "surface energy and work function", "of": {"face": "(1 0 -1 0)", "terminations": ["2 Ni, with CoNi at 0.71 Å beneath it as cut", "2 Ni, with 2 Ni at 0.71 Å and CoNi at 2.13 Å beneath it as cut"]}, "method": {"name": "r²SCAN on a slab", "program": "dft", "known_error": "In our r²SCAN tests on four faces of Fe and Ni, work functions were 0.25 to 1.0 eV too low, and Fe's mean surface energy matched measurement; other magnets' are untested."}, "notes": ["The slab was started in the crystal's magnetic order, and no other was tried at the face.", "The surface stress is rough: in our test on one face of a metal, it went from 0.8 to 1.9 N/m with the mesh and the thickness.", "The moments are sizes, for each element's outermost atoms, however deep those lie. Each is within a sphere whose radius is about 0.4 of its atom's shortest bond, so a change in that bond at the face changes the value by that alone.", "The cut breaks 50.4 Ni–Ni (2.46 to 2.47 Å) and 10.1 Co–Ni (2.46 Å) bonds per nm², for the two new faces together.", "The slab's two sides differ, so its energy and stress are their means, and any pair of numbers is in the order of the terminations.", "The slab is bare and stoichiometric. A learned potential (PET-OMat) chose its cut and starting positions, from which r²SCAN relaxed it, with its middle held. A reconstruction may have been missed, and no other thickness was tried.", "The remaining notes are on the crystal's structure and ground state.", "r²SCAN puts the magnetic metals Cr, Fe and Co too low in energy beside many of their compounds, so one that has been made can seem unstable, most of all where that element is among its competing phases.", "r²SCAN can give a metal moments that are too large, or that the real one lacks, and can choose the wrong order."], "caution": "The crystal's structure or ground state is in some doubt; see the notes after the results.", "structure": {"cell": {"a": 4.915, "c": 4.034}, "sites": [["Co", "1a", 0, 0, 0], ["Ni", "1d", "1/3", "2/3", 0.5], ["Ni", "3j", 0.4999, 0.5001, 0], ["Ni", "3k", 0.8335, 0.1665, 0.5]], "relaxed_in": "r²SCAN", "starting_structure": "a calculated one from the Alexandria database", "slab": {"atoms": 24, "thickness_A": 12.8, "surface_cell": {"a": 4.03, "b": 4.92, "gamma": 90.0}}}, "values": {"mean_surface_energy_J_per_m2": 2.2, "work_function_eV": [4.79, 4.78], "mean_tensile_surface_stress_averaged_over_directions_N_per_m": 1.6, "outer_atoms_move_out_from_slab_middle_A": [{"Ni": -0.1}, {"Ni": -0.11}], "moment_within_spheres_of_topmost_atoms_μB": [{"Ni": 0.9, "Co": 2.08}, {"Ni": 0.92, "Co": 2.07}], "their_moment_within_spheres_in_the_crystal_μB": [{"Ni": 0.8, "Co": 2.07}, {"Ni": 0.8, "Co": 2.07}]}, "ground_state": {"method": "r²SCAN", "program": "dft", "energy_above_hull_meV_per_atom": 46, "magnetic_order": "ferromagnetic"}, "notes_on_the_results": {"notes": ["Another cut of this face gives 2.19 J/m², as the mean of its two sides.", "The remaining notes are on the crystal's structure and ground state.", "Another structure of this formula, one from Alexandria in space group Fm-3m, lies 35 meV per atom below the crystal."]}, "run_times": {"this_property": ["The learned potential PET-OMat, first guess at the structure, which DFT may not use (8 atoms): 9 s on 4 vCPUs (Intel Xeon).", "The learned potential PET-OMat, screening and relaxations of candidate slabs, 3 runs (at most 96 atoms): from 49 s (1 face) to 2.0 min (12 faces) on 16 vCPUs (AMD EPYC), summing to 4.5 min.", "r²SCAN relaxation in a fixed cell, 5 runs (spin-polarised, cell with vacuum): from 74 s (24 atoms, 64 k-points, 5 steps) to 6.3 min (32 atoms, 64 k-points, 5 steps) on 16 vCPUs (Intel Xeon), summing to 16 min.", "r²SCAN single point, 8 runs (spin-polarised): from 38 s (8 atoms, 2,057 k-points) to 8.2 min (32 atoms, 121 k-points, cell with vacuum) on 16 vCPUs (Intel Xeon), summing to 25 min.", "Together these used 12 vCPU-hours.", "These runs were for 5 cuts of its faces together."]}}